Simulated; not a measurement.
{"formula": "SiO2", "space_group": "Cmce", "property": "refractive index and optical absorption", "method": {"name": "r²SCAN by independent particles, moved to HSE06's gap, without excitons, local fields, phonons or spin–orbit coupling", "program": "dft", "known_error": "In our tests on 54 crystals with direct gaps over 1.2 eV, it missed the refractive index measured below the gap by 3% on average, while Abbe numbers were about a quarter too high, and absorption near the edge was often only half the measured."}, "notes": ["The onsets share the error of HSE06's gap. In our tests on 19 crystals other than halides to which it gave over 6 eV, HSE06 missed the measured gap, mostly an edge of absorption, by 0.65 eV on average, and was usually too narrow.", "The remaining notes are on the crystal's structure and ground state.", "The gap in r²SCAN is typically 20 to 30% too narrow, by our tests."], "caution": "The crystal's structure or ground state is in some doubt; see the notes after the results.", "structure": {"cell": {"a": 9.068, "b": 10.15, "c": 8.954}, "sites": [["Si", "16g", 0.1699, 0.1353, 0.0921], ["O", "8c", 0.25, 0.25, 0], ["O", "8d", 0.1784, 0, 0], ["O", "8e", 0.25, 0.1147, 0.25], ["O", "8f", 0, 0.1756, 0.1199]], "relaxed_in": "r²SCAN", "starting_structure": "a calculated one from the Open Quantum Materials Database"}, "values": {"refractive_index_at_long_wavelengths": 1.4, "electronic_permittivity": 1.96, "refractive_index_at_589_nm": 1.41, "refractive_index_at_589_nm_by_polarisation": {"along a": 1.4, "along b": 1.41, "along c": 1.41}, "birefringence_at_long_wavelengths": 0.003, "birefringence_at_589_nm": 0.003, "abbe_number": 88, "onset_of_direct_absorption_at_1_per_μm_eV": 9.0, "onset_above_band_gap_eV": 1.82, "onset_of_direct_absorption_at_10_per_μm_eV": 9.52, "direct_absorption_at_589_nm_per_μm": 0, "efficiency_of_an_ideal_solar_cell_0.5_μm_thick_by_direct_absorption_percent": 0.0}, "measured": ["Measured on SiO2 (amorphous): electronic permittivity 2.15 (high-frequency dielectric constant).", "Measured on SiO2 (amorphous): electronic permittivity 2.25.", "Measured on SiO2 (quartz, P3121): refractive index 1.544 (optical frequencies).", "Measured on SiO2 (quartz, P3121): refractive index 1.46 (single crystal, at 4300 nm, in the basal plane).", "Measured on SiO2 (hexagonal): refractive index 1.5363 (single crystal, at 1541.4 nm, along c, 291 K).", "Measured on SiO2 (α-quartz, P3121): refractive index 1.5442 (at 589.2 nm).", "Measured on SiO2 (α-cristobalite): refractive index 1.487 (at 589 nm, in the basal plane, pure synthetic).", "Measured on SiO2 (α, P3121): refractive index 1.544 (along c, n_infinity, electronic long-wavelength limit).", "Measured on SiO2 (α-cristobalite): refractive index 1.484 (single value).", "Measured on SiO2 (phase not stated): refractive index 1.55 (single crystal, at 633 nm, along c).", "Measured on SiO2 (phase not stated): size of the birefringence 0.009.", "Measured on SiO2 (quartz (amethyst), P3121): size of the birefringence 0.009 (single crystal).", "Measured on SiO2 (quartz, P3121): size of the birefringence 0.009 (amethyst quartz)."], "ground_state": {"method": "r²SCAN", "program": "dft", "energy_above_hull_meV_per_atom": 20, "magnetic_order": "none"}, "notes_on_the_results": {"notes": ["Every transition is moved up by 1.07 eV, which makes the least direct gap 7.18 eV, as in HSE06. That is also its band gap.", "The transition across r²SCAN's least direct gap, at Γ, is forbidden or nearly so: its Kane energy 2|p|²/m is under 0.01 eV. The first transition at that point whose mean Kane energy is 1 eV or more lies 2.04 eV higher.", "Direct absorption that is under 1 per μm, but can still matter in a thick piece, begins at the least direct gap of 7.18 eV.", "The polarisations' onsets lie close together: their spread, from where one reaches 1 per μm to where all do, is 0.06 eV.", "Up to 14 eV, the mean ε₂, smoothed by 0.1 eV, has a peak of 2.2 at 11.5 eV.", "The remaining notes are on the crystal's structure and ground state.", "The crystal lies 20 meV per atom above another structure of this formula, a measured one (COD 9005017) in space group P3_221."]}, "run_times": {"this_property": ["HSE06 single point with band energies (24 atoms, 3×3×3 k-mesh, bands at 6 k-points): 45 s on 16 vCPUs (Intel Xeon).", "r²SCAN single point with independent-particle optics (24 atoms, 36 k-points, 18-point k-mesh for the optics, 153 bands, k·p interpolation between the k-points): 2.0 min on 4 vCPUs (Intel Xeon).", "r²SCAN single point with independent-particle optics (24 atoms, 36 k-points, 1 k-point for the optics, 55 empty bands): 32 s on 4 vCPUs (Intel Xeon).", "Together these used 22 vCPU-minutes."]}}